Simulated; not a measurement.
{"step": "Si2H6* → SiH3SiH2* + H*", "covered_by": "acac*, 3 in the cell, or 1.6 a nm²", "abbreviations": {"acac": "acetylacetonate, C5H7O2"}, "face": "Ir(211)", "about": "Part of a network of reactions for the thermal atomic layer deposition of Ir on itself. The slab was cut from the crystal at rev-vdW-DF2's lattice (a = 3.859 Å), and is 8.5 Å thick, with its lowest 50% of atoms held. It has (111) terraces three atoms wide, between (100) steps. In rev-vdW-DF2's tests of this slab with Cl, CO and an adatom, a finer k-mesh than the energies' moved an energy of adsorption by up to 0.008 eV (0.4%), a wider cell (where the site was the same) by 0.009 eV (0.5%), and more held layers by 0.02 eV (1.2%), where the percentages are of those energies' mean size.", "method": "Plane-wave PAW DFT in our DFT code. rev-vdW-DF2 made the structures and vibrations, from starts that learned potentials proposed, and r²SCAN+rVV10, optB88-vdW and RPBE are single points on those structures. optB88-vdW is close kin to rev-vdW-DF2, so their agreement shows little. RPBE has no dispersion, so it binds large fragments too weakly, to the slab and to each other. A star marks what is adsorbed. Energies are electronic, with no zero-point energy unless they say so. PET-MAD ran with D3 dispersion. The slab is Ir120, with its lowest 60 atoms held, in a cell of 1.82 nm² by 27.5 Å, with a dipole correction. Its k-mesh is 2×2 shifted for structures and 2×2 shifted for energies, which are extrapolated from a Gaussian smearing of 0.2 eV. Each energy had a search for lower electronic states. rev-vdW-DF2's also tested for a magnet, and the other methods have spin only where it found one. In a bond or a structure the slab's atoms are marked (s) and the layer's (l), and z is from the slab's highest atom under the layer alone. Atoms count as bonded within 1.22 times the sum of their covalent radii plus 0.1 Å, and hollows of different stacking aren't told apart. Wavenumbers are with the slab held still, so by the reduced mass the stretch of a bond to one of its atoms is too low, by up to about half where that atom is much the lighter. The layer is held still too, so the stretch of a heavy atom's bond to one of its light atoms can be several times too low. The layer's copies are spectators, and whatever the equation names is added to them. Every structure has that same count, which stay whole on the slab but are arranged anew, and its energy is taken against the layer alone, as its own search arranged it, which needn't be the lowest way. What is added can squeeze the spectators into the rest of a small cell, which can cost more than on a wide face at this coverage. Only a metal atom that is added, bare or in a complex, may bond to spectators, and not if one of its ligands is their like. Any other bond to one counts as another species, and so as another step. Whether such a layer would form, or last at a process's temperature, isn't tested here. Each reactant and product is at its lowest found, in a cell of its own with the whole layer. But Si2H6* was sought by landing the free molecule, so a lower form may lie behind a barrier. A path may pass through such a form, and the values still count from the given one.", "the_layer_alone_in_rev-vdW-DF2": {"copies_by_their_bonds": {"C to 1 Ir (×2); O to 1 Ir (×2)": 2, "C to 1 Ir (×3); O to 1 Ir (×2)": 1}}, "search": "The learned potential PET-MAD began 18 scans and 40 guesses with the bonds half made, tried tops in 80 further arrangements of the spectators, and refined the lowest. DFT tried 2 of its lowest paths, and a lower one may exist. Moves between sites, of the spectators too, are taken to be faster than the step.", "known_errors": ["Against 15 barriers of small molecules on Ru, Rh, Ir and NiAl, derived from measurements (three are those of functionals that match molecular beams, one of them RPBE), the mean absolute error was 0.41 eV (46% of the mean size) in rev-vdW-DF2, 0.50 (55%) in r²SCAN+rVV10, 0.35 (39%) in optB88-vdW and 0.16 (18%) in RPBE. On average rev-vdW-DF2 put the 7 from the gas 0.56 eV (77%) too low, the 5 splittings on the surface 0.29 eV (31%) too low and the 3 recombinations 0.28 eV (22%) too high. In rev-vdW-DF2, 29 differences between them of over 0.2 eV (0.87 on average) were 58% off, and 86% had the right sign. So rev-vdW-DF2 missed our pass mark (0.2 eV and 25%, with differences under 50% off and 85% right in sign). RPBE met it. Trends between faces are barely tested. No measured case had a halogen, a precursor or a large ligand, or was on Mo or a silicide.", "That check is of clean faces. Among spectators only two values were checked, water's binding among O on Ru and CO's barrier to burning among O on Rh (with 0.44 of a layer, against the measured 0.5), and the mean absolute error was 0.18 eV (20% of the mean size) in rev-vdW-DF2, 0.33 (37%) in r²SCAN+rVV10, 0.18 (21%) in optB88-vdW and 0.27 (30%) in RPBE. These are too few for a pass.", "A lower arrangement may exist. A fragment that is no step's reactant has seldom had such a start.", "Of 161 random states and tops on covered faces, a search twice as long from another seed found one lower by over 0.1 eV for 29 (18%), by 1.12 eV at most, and only a higher one for 25. It found one for 1 of the 2 that had none.", "In 14 random cases with no spin in the narrower cells, VASP's r²SCAN+rVV10 gave the saddles' heights over their two ends within 0.008 eV of this program's on average (1.0% of their mean size), and 0.04 eV at worst."], "outcome": "The top is a saddle that was converged on DFT's forces, with a negative curvature along its mode. DFT relaxations from its two sides gave the structures before and after it. Those could stop at 0.05 eV/Å, so either may be a shelf and no true minimum. The saddle's mode hardly changes the reacting Si–H distance, so it's mainly another motion, such as a turn, a slide or an approach to the slab.", "top_above_the_reactants_eV": {"covered": {"rev-vdW-DF2": 0.04, "r²SCAN+rVV10": 0.01, "optB88-vdW": 0.05, "RPBE": 0.18, "range": "0.17 eV, of values near zero (0.04 eV without RPBE)"}}, "top_above_the_free_molecule_eV": {"covered": {"rev-vdW-DF2": -0.48, "r²SCAN+rVV10": -0.57, "optB88-vdW": -0.61, "RPBE": 0.48, "range": "1.09 eV, 204% of their mean size (0.13 eV without RPBE)", "signs": "differ, but only by RPBE's"}}, "rates": {"about": "By transition-state theory, at kT/h over the highest in free energy of the top and the two sides, with no tunnelling, diffusion or count of equivalent paths. Where two fragments meet, a constant is per site, and is to be multiplied by both coverages. The adsorbate's atoms vibrate harmonically on a rigid slab, with imaginary modes and those under 50 cm⁻¹ raised to that, which understates the entropy of what is loosely bound. They leave out the layer's own vibrations and the entropy of its arrangements. The products apart have no energy here, so no rise to them is counted.", "°C": [200, 300, 400], "forward": {"rev-vdW-DF2_zero_point_change_to_the_top_eV": -0.02, "rev-vdW-DF2_prefactor_over_the_top_at_300_°C_per_s": "1.5e+12", "log10_rate_constant_per_s": {"rev-vdW-DF2": [12.0, 12.1, 12.1], "r²SCAN+rVV10": [12.3, 12.3, 12.3], "optB88-vdW": [11.9, 12.0, 12.0], "RPBE": [10.5, 10.8, 11.0], "range": [1.8, 1.5, 1.3], "range_without_RPBE": [0.4, 0.3, 0.3]}}, "from_the_gas": {"about": "Of an ideal gas that is trapped at every collision, and then either leaves or takes this step, on 15 sites a nm². It assumes a free way to where the path begins, which may be a ready hole in the layer, so the real chance may be orders of magnitude lower.", "collisions_per_site_and_s_at_10_Pa": [10000.0, 9300.0, 8600.0], "log10_chance_per_collision_if_the_way_in_is_free": {"rev-vdW-DF2": [0.0, -0.2, -0.4], "r²SCAN+rVV10": [0.0, 0.0, -0.1], "optB88-vdW": [0.0, 0.0, -0.1], "RPBE": [-9.2, -8.2, -7.4], "range": [9.2, 8.2, 7.3], "range_without_RPBE": [0.0, 0.2, 0.3]}}}, "in_rev-vdW-DF2": {"apart": {"Si2H6*": "it lies clear of the slab", "H*": "H to 2 Ir"}, "along_the_path": {"before": {"eV_against_the_top_on_the_structures_mesh": -0.04, "parting_Si5–H6_Å": 1.49, "bonded": "it lies clear of the slab"}, "top": {"eV_against_the_top_on_the_structures_mesh": 0.0, "parting_Si5–H6_Å": 1.52, "bonded": "no bond to the slab"}, "after": {"eV_against_the_top_on_the_structures_mesh": -0.65, "parting_Si5–H6_Å": 2.19, "bonded": "Si to 1 Ir; H to 2 Ir"}}, "at_the_top": {"bonds_to_the_slab_Å": "none, and the nearest contact is 2.31 Å", "own_bonds_Å": {"Si1–H2": 1.5, "Si1–H3": 1.5, "Si1–H4": 1.49, "Si1–Si5": 2.35, "Si5–H6": 1.52, "Si5–H7": 1.5, "Si5–H8": 1.5}, "bader_charge_e": 0.03, "bader_charges_e": {"Si1": 1.99, "H2": -0.67, "H3": -0.66, "H4": -0.63, "Si5": 1.91, "H6": -0.6, "H7": -0.66, "H8": -0.65}, "work_function_eV": {"the_layer_alone": 4.23, "with_it": 4.38}, "wavenumbers_cm-1": "17i 42 51 90 97 238 272 407 445 455 578 593 800 873 877 913 923 925 1892 2096 2108 2123 2127 2179", "to_the_nearest_spectators_Å": ["Si1–O(l) 3.00", "Si1–O(l) 3.04", "H8–H(l) 3.67"], "structure_Å": "Si1 0.00 0.00 4.15; H2 0.04 1.20 5.05; H3 0.04 -1.21 5.03; H4 -1.31 0.02 3.43; Si5 1.91 0.04 2.77; H6 1.55 -0.13 1.31; H7 2.83 -1.09 3.12; H8 2.69 1.31 2.92; O(l) -0.25 -2.00 1.93; O(l) -0.26 1.98 1.86; H(l) 4.25 4.58 2.31"}}, "notes": ["SiH3SiH2* has no energy on this layer, as no state was found in which both stay whole, with no bond between them that would count as another species.", "Some of the clean face's values are from a cell of another width.", "In RPBE the reactant lies above the free molecule at this structure, so barriers and rates from that state mean little there."], "doubts": ["Some of these results are doubtful; see the notes after them."], "notes_on_the_results": {"doubts": ["On PET-MAD 42 of 56 starts of Si2H6* broke up, so it may split where it reaches the slab, as most of those starts put it in a ready hole in the layer. Its state is only the lowest that stayed whole."]}, "run_times": ["a search for a fragment's layers with the learned potential PET-MAD (260 atoms): 10,130 s on 16 vCPUs (AMD EPYC).", "anneals by molecular dynamics, and relaxations with a learned potential, and not DFT (162 atoms): 131 s on one shared H100.", "relaxations with a learned potential, and not DFT (162 atoms): 2 s on one shared H100.", "rev-vdW-DF2 relaxation of a slab in our DFT code, 5 runs (162 atoms): 903 to 1,694 s each on 16 vCPUs (AMD EPYC).", "rev-vdW-DF2 single point on a slab in our DFT code, with a search for lower electronic states, 4 runs (162 to 170 atoms): 196 to 1,807 s each on 16 vCPUs (AMD EPYC, Intel Xeon).", "a search for a fragment's poses with the learned potential PET-MAD (128 atoms): 726 s on 16 vCPUs (Intel Xeon).", "a search for a fragment's poses among spectators with the learned potential PET-MAD (170 atoms): 1,103 s on 16 vCPUs (AMD EPYC).", "a search for a step's saddles with the learned potential PET-MAD (170 atoms): 4,597 s on 16 vCPUs (Intel Xeon).", "rev-vdW-DF2 search for a saddle and its ends in our DFT code, with the learned potential PET-MAD choosing the steps (170 atoms): 9,374 s on 16 vCPUs (Intel Xeon).", "r²SCAN+rVV10 single point on a slab in our DFT code, with a search for lower electronic states, 2 runs (162 to 170 atoms): 301 to 373 s each on 16 vCPUs (AMD EPYC).", "optB88-vdW single point on a slab in our DFT code, with a search for lower electronic states, 2 runs (162 to 170 atoms): 124 to 160 s each on 16 vCPUs (AMD EPYC).", "RPBE single point on a slab in our DFT code, with a search for lower electronic states, 2 runs (162 to 170 atoms): 88 to 92 s each on 16 vCPUs (AMD EPYC).", "rev-vdW-DF2 force constants of an adsorbate by finite differences in our DFT code, 2 runs (170 atoms): 948 to 1,017 s each on 16 vCPUs (AMD EPYC)."]}